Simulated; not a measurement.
{"material": "amorphous Zr₅₈Hf₄₂ oxynitride with 20% N", "nominal_atomic_percent": {"Hf": 14.9, "N": 12.9, "O": 51.61, "Zr": 20.58}, "how_its_cells_were_made": "The learned potential PET-MAD-S 1.6 cooled 6 melts of about 99 atoms (starting temperature 4100 to 4500 K) at 91 to 280 K/ps, with its pressure corrected to DFT's, to 45% of their starting temperature, and then to 300 K in a few ps. VASP, in r²SCAN+rVV10 without spin, then relaxed each glass's atoms and volume at 0 K. Springs kept the hot anions from pairing. So fast a quench leaves more disorder than a real glass has, and the composition may really crystallise or unmix.", "cell": "Number 2 of 6. One cell's values scatter about the glass's.", "atoms_in_the_cell": {"Hf": 16, "N": 14, "O": 53, "Zr": 21}, "structure": {"method": "A learned potential's quench, last relaxed in r²SCAN+rVV10 by our DFT code.", "cubic_cell_side_angstrom": 10.917, "positions_angstrom": {"Hf": [[3.12, 2.81, 8.74], [0.27, 1.8, 1.52], [6.39, 3.57, 7.22], [7.54, 3.88, 4.3], [5.99, 6.45, 1.99], [5.13, 0.79, 5.75], [10.06, 4.61, 1.83], [1.47, 0.68, 5.52], [1.66, 5.48, 4.32], [9.26, 7.31, 3.59], [9.6, 9.34, 6.02], [5.91, 9.7, 0.39], [6.51, 9.4, 3.9], [2.11, 8.51, 5.85], [4.37, 3.64, 4.25], [8.24, 6.13, 7.18]], "N": [[5.91, 2.77, 5.36], [7.04, 6.17, 0.28], [9.78, 0.34, 2.11], [9.89, 3.2, 0.32], [4.9, 9.19, 9.5], [4.58, 2.45, 2.42], [8.18, 4.32, 6.26], [0.66, 1.82, 6.97], [3.47, 5.07, 5.55], [3.92, 7.74, 6.72], [0.46, 9.37, 7.01], [5.81, 5.12, 3.77], [7.77, 9.34, 10.51], [9.08, 0.87, 9.62]], "O": [[7.39, 4.59, 8.84], [2.17, 9.79, 4.1], [0.02, 8.3, 4.54], [2.37, 0.91, 9.15], [8.66, 5.28, 3.21], [1.49, 6.67, 9.9], [8.91, 7.31, 5.71], [7.03, 0.23, 5.0], [1.96, 4.5, 8.31], [6.82, 3.24, 0.14], [7.4, 7.69, 2.87], [6.13, 6.03, 6.7], [1.2, 0.91, 3.33], [2.68, 4.32, 3.12], [9.14, 2.43, 4.87], [6.03, 0.66, 10.55], [2.9, 10.41, 6.47], [2.63, 7.26, 4.21], [3.26, 1.73, 4.86], [4.24, 1.58, 7.54], [8.35, 9.79, 7.49], [6.72, 10.7, 2.14], [7.32, 7.37, 8.54], [4.46, 6.41, 9.22], [7.61, 2.4, 2.82], [5.61, 10.39, 7.33], [4.73, 10.56, 4.12], [7.14, 1.98, 8.16], [10.44, 8.52, 10.3], [1.22, 4.84, 0.8], [0.18, 6.25, 2.83], [1.49, 6.87, 6.99], [2.65, 7.16, 1.26], [4.11, 3.26, 10.4], [9.83, 6.46, 8.52], [3.94, 10.3, 1.59], [8.67, 9.47, 4.07], [6.31, 8.36, 5.61], [0.39, 0.4, 10.84], [0.3, 4.7, 5.52], [4.68, 4.16, 8.13], [1.34, 2.92, 9.98], [2.29, 1.93, 1.33], [1.36, 9.17, 1.69], [10.05, 3.45, 8.51], [4.63, 5.2, 1.04], [4.93, 7.99, 1.0], [9.9, 8.41, 1.93], [0.05, 3.3, 2.86], [5.0, 7.9, 3.43], [9.98, 6.04, 0.23], [2.31, 8.97, 9.12], [10.4, 0.07, 4.98]], "Zr": [[0.54, 7.99, 8.5], [10.19, 3.31, 6.36], [9.61, 10.24, 0.27], [3.26, 0.84, 2.85], [8.44, 7.29, 10.22], [3.24, 8.6, 2.56], [5.72, 8.25, 7.61], [6.21, 1.79, 1.43], [7.39, 0.0, 8.82], [0.16, 9.85, 3.17], [0.61, 7.31, 0.96], [4.99, 6.67, 5.08], [5.7, 4.84, 10.17], [3.03, 3.8, 1.16], [0.4, 4.76, 9.78], [8.61, 0.81, 3.82], [3.64, 10.52, 8.39], [8.43, 2.91, 9.81], [3.28, 5.8, 7.46], [3.51, 7.76, 10.3], [0.27, 1.46, 9.07]]}}, "density": {"method": "The volume that VASP's r²SCAN+rVV10 gave after the learned potential's quench.", "known_error": "It was 4% from the measured density (root mean square) in 45 oxide glasses and dense films.", "g_per_cm3": 7.42}, "thermal_conductivity": {"method": "Calculated by the harmonic theory of Allen and Feldman, in r²SCAN+rVV10 without spin, by our plane-wave PAW DFT code. That relaxed the cell's atoms again at its volume, to 0.003 eV/Å, and found its force constants by perturbation theory, at 500 eV and Γ. They were interpolated to 4×4×4 wavevectors, with the long-ranged forces of the Born charges. A mode's diffusivity sums its couplings to the others by the heat flux, and we gave that sum's delta function a Gaussian's standard deviation of 1.1 meV, which is four spacings of the lower half of the modes. The modes have Bose–Einstein statistics, and the structure is frozen at every temperature. Anharmonicity, the long free paths of sound waves, any electrons' heat and a film's interfaces are left out.", "known_error": "It usually reads low, and it failed its check on films. For about 55 bulk oxide glasses at room temperature, it gave a median 0.8 of the measured value, and 0.65 to 1.1 for eight in ten. About a quarter of those were measured as diffusivities, which we multiplied by our own heat capacities. For 19 oxide and nitride films the median was 0.8 too, but that range was 0.5 to 1.6, and it predicted the changes between one laboratory's films no better than assuming none. In–Zn and In–Ga–Zn oxides read 0.45 to 0.75, and no oxide of Hf or Zr could be checked. Other temperatures are nearly unchecked, and the cold values can be much lower still, as Si₃N₄'s was at 100 K.", "cautions": ["Some of these results are doubtful; see the notes after them."], "at_300_k_w_per_m_k": 0.924, "along_x_y_and_z_at_300_k_w_per_m_k": [0.92, 0.923, 0.928], "by_temperature_w_per_m_k": {"100 K": 0.433, "150 K": 0.615, "200 K": 0.752, "250 K": 0.852, "300 K": 0.924, "400 K": 1.01, "500 K": 1.06, "600 K": 1.09}, "notes_on_the_results": {"cautions": ["In this cell, the Bragg reflections are near or over our limit for a glass, so there may be some crystalline order."]}}, "dielectric_response": {"method": "Perturbation theory in r²SCAN+rVV10 by our DFT code, on a shifted 2×2×2 mesh, with the ions' part from the harmonic modes at Γ. One soft mode can dominate that part in a cell.", "known_error": "These weren't themselves checked against measurements. In 356 oxide cells both constants were a median 2% above those of a method in VASP, whose static constant erred by about 25% against measured oxides. That one was 1.6 to 1.8 times too high for five of nine films with much La or Zr, and only 0.4 to 0.6 of the four highest measured constants, those of Nb₂O₅, SrTa₂O₆, LaLuO₃ and a bismuth borate.", "electronic_dielectric_constant": 5.34, "static_dielectric_constant": 23.5, "mean_born_charges_e": {"Hf": 5.04, "N": -3.32, "O": -2.66, "Zr": 5.09}}, "notes_on_the_results": {"remarks": ["1 of the 6 melts showed Bragg peaks at first, and ended amorphous only when cooled again, faster."]}, "run_times": ["r²SCAN+rVV10 relaxation, perturbation theory with a field and Allen–Feldman sums in our DFT code (104 atoms): 743 s on 16 vCPUs (AMD EPYC)."]}